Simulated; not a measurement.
{"formula": "LiEuTiO4", "space_group": "Pbcm", "property": "electric field gradients and quadrupole couplings", "method": {"name": "r²SCAN", "program": "dft", "known_error": "In our tests on 74 crystals, none a known magnet or with a U, 83 quadrupole couplings lay typically 10% from the measured ones, but small ones can be far off, and in four salts with nearly degenerate d orbitals Fe's Mössbauer splittings were mostly 1.6 to 3 times too large."}, "notes": ["The gradients are for atoms at rest. Vzz is the tensor's principal value of largest size. A coupling is the size of eQVzz/h, for the isotope's tabulated quadrupole moment Q (Stone, IAEA, INDC(NDS)-0833, 2021). A site's number counts its element's sites in the structure's order.", "Spin–orbit coupling is left out, which can move the gradients at and beside Eu. In our tests it moved some heavy elements' by next to nothing, and Bi's in Bi₂Se₃ by over half.", "The gradients are those of the magnetic state, whose order, uneven filling of the orbitals or slight distortion can give a site a gradient or an asymmetry that the structure's symmetry forbids. Where it makes a site's atoms differ, the largest is given. An NQR line leaves out the hyperfine field of that order, which would split it.", "The remaining notes are on the crystal's structure and ground state.", "r²SCAN puts Eu's filled 4f levels too high, which narrows the gap of a compound of divalent Eu or closes it, and its volume can be 5% too small. It also binds trivalent Eu too weakly, by about 0.6 eV for each Eu atom beyond its usual error, in our test against measurement.", "Beside the open 4f shell of trivalent Ce, Eu or Yb, the gap in r²SCAN usually opens at the 4f levels, and was 4 to 8 times too narrow in our tests on five oxides.", "r²SCAN can choose the wrong magnetic order, or give one to a crystal that really has none."], "caution": "Some of these results are doubtful; see the notes after them.", "values": {"sites": {"Li": {"Vzz_1e21_V_per_m2": 0.183, "asymmetry": 0.14, "isotope": "7Li", "quadrupole_coupling_size_MHz": 0.177, "highest_NQR_line_MHz": 0.089}, "Eu": {"Vzz_1e21_V_per_m2": null}, "Ti": {"Vzz_1e21_V_per_m2": 1.86, "asymmetry": 0.64, "Vzz_axis": "at 22° to its shortest bond (to O)", "isotope": "49Ti", "quadrupole_coupling_size_MHz": 11.1, "highest_NQR_line_MHz": 2.28}, "O1": {"Vzz_1e21_V_per_m2": 1.78, "asymmetry": 0.42, "isotope": "17O", "quadrupole_coupling_size_MHz": 1.1, "highest_NQR_line_MHz": 0.32}, "O2": {"Vzz_1e21_V_per_m2": 1.79, "asymmetry": 0.11, "isotope": "17O", "quadrupole_coupling_size_MHz": 1.11, "highest_NQR_line_MHz": 0.331}, "O3": {"Vzz_1e21_V_per_m2": -0.72, "asymmetry": 0.04, "isotope": "17O", "quadrupole_coupling_size_MHz": 0.447, "highest_NQR_line_MHz": 0.134}, "O4": {"Vzz_1e21_V_per_m2": 3.11, "asymmetry": 0.27, "isotope": "17O", "quadrupole_coupling_size_MHz": 1.92, "highest_NQR_line_MHz": 0.57}}}, "structure": {"cell": {"a": 11.447, "b": 5.384, "c": 5.307}, "sites": [["Li", "4c", -0.0135, 0.25, 0], ["Eu", "4d", 0.3813, 0.5221, 0.25], ["Ti", "4d", 0.2122, 0.0081, 0.25], ["O", "4c", 0.2615, 0.25, 0], ["O", "4c", 0.7649, 0.25, 0], ["O", "4d", 0.0581, 0.0245, 0.25], ["O", "4d", 0.4239, 0.9453, 0.25]], "relaxed_in": "r²SCAN", "starting_structure": "a measured one from the Crystallography Open Database"}, "ground_state": {"method": "r²SCAN", "program": "dft", "energy_above_hull_meV_per_atom": 50, "magnetic_order": "ferromagnetic", "kind_of_order_is_decided_in_this_method": false}, "notes_on_the_results": {"notes": ["In 10²¹ V/m², Vzz comes out as −16.3 (asymmetry 0.81) at Eu. That isn't given as a value, since the f shell isn't half full, and this calculation can't be relied on for which of its orbitals are filled.", "Where the asymmetry is near 1, Vzz's sign and axis say little.", "The remaining notes are on the crystal's structure and ground state.", "Its Eu has a moment of about 6 μB, which marks it as trivalent, or nearly so. The real trivalent ion has no moment in its ground state, since its orbital moment, which is left out here, cancels its spin. r²SCAN also puts its one empty majority-spin 4f level at or just above the Fermi level, which closes any real gap or makes it far too narrow.", "The magnetic order is undecided, since the lowest states are too close to rank with confidence."]}, "run_times": {"this_property": ["r²SCAN single point with electric field gradients, 2 runs (28 atoms, spin-polarised): 86 s (168 k-points) and 1.9 min (294 k-points) on 16 vCPUs (AMD EPYC)."]}}